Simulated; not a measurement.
{"what": "The least recoil energy that knocks GeF off a surface, as in sputtering and in the ion step of plasma atomic layer etching", "surface": "bare Ge(100), with buckled dimers (p(2×2)), then modified (added F: 2 in the cell, or 1.6 per nm²)", "kick": "It's given to the group GeF, led by its Ge, along the outward normal. All its atoms get the same velocity, whereas a real collision usually hits one. Of a recoil of the Ge alone, only 79% would be the motion of the group as a whole, so its threshold could be quite different.", "series": "Other records change the material, its ending, the modifier, its coverage, the kicked atoms or the angle.", "method": "Born–Oppenheimer molecular dynamics in plane-wave PAW DFT, with r²SCAN in VASP, a cutoff of 400 eV and no dipole correction. It has a shifted 2×2 mesh, Gaussian smearing of 0.08 eV, whose free energy it follows, and the PAW files F, Ge and H.", "search": "The kicked atoms are given one common velocity, and the rest start still, at 0 K. Velocity Verlet moves them on VASP's forces, with no thermostat and a time step that keeps each move under about 0.1 Å. As bonds stretch, the electrons are solved again from spin-polarised starts, and a lower state is taken. A trial near the threshold then goes back to about where that state became the lower. The energy that it still gains is added to the outward motion of the kicked atoms and their ligands. A trial ends once the leading atom has turned back, or has come clear, with whatever it carries, by 2.5 Å more than the covalent radii's sum and at least 4 Å, or by 0.8 Å less once it's over the whole slab and pulled by under 0.2 eV/Å. One that does neither in 1.6 ps or 700 steps, or that nears the slab's next image, counts as not leaving. One that is clear counts as leaving if it has energy to spare. That is its kinetic energy along the normal, less the binding that remains and the numerical drift of the total energy, of which a hot molecule, or one with atoms that weren't kicked, is charged only its rise's share. The binding comes from the slab and the fragment calculated apart, each neutral and as it stands. Kicks are tried until one that takes it off and one that doesn't lie within 6%. That assumes that a stronger kick never does less, which can fail where the atom runs into others or can take them with it. Where that seemed likely, a weaker kick was tried too.", "limits": "This is one site and one direction, and counts only the first flight. What leaves is taken to be neutral, and the electrons stay in their lowest state that was found. Their total spin is free to change, which a real flight may be too quick for, and would then cost more. There are no vibrations, which would spread the threshold, and no spin–orbit coupling, which would lower it for a heavy open-shell atom. It isn't the ion energy at which sputtering begins, since an ion passes on only part of its energy, and that has to be turned outwards.", "check_against_measurements": "Three thresholds in r²SCAN were checked against electron-beam damage. A threshold's largest part is the energy to free an atom, which was checked by 24 elements' cohesive energies, without zero-point or spin–orbit terms. In r²SCAN those are a mean of 0.36 eV (6%) off, and the differences between elements 0.51 eV (25%), of which 94% have the right sign. The three thresholds meet the marks that were set beforehand, but those differences miss theirs, of 20%, so a comparison between elemental solids is rough. Ge's own cohesive energy is 3.89 eV, 0.8% over its sublimation enthalpy at 298 K (CODATA, 1989). Its bonds to other elements weren't checked.", "slab": "F₂Ge₅₆H₁₆, over 128 Å². The slab was cut from the bulk crystal, with 7 atomic layers and an H-capped back. The lowest 2 layers and their H are held. Of the surface before its modification: The p(2×2) buckling stands in for the real face's closely related c(4×2). The modified layer is the lowest, in r²SCAN+rVV10 in our DFT code, of those that learned potentials proposed after 4,834 trial structures. A plasma leaves a layer that is less ordered, and often thicker. Its lattice is r²SCAN+rVV10's, from our DFT code. Its free atoms were relaxed in r²SCAN in VASP, to a largest force of 0.03 eV/Å.", "threshold_in_r²SCAN": {"eV": 5.56, "between_eV": [5.415, 5.713], "found": "as the middle of those two kicks, to within 2.7%", "the_Ge_leaves_just_above_it_as": "GeF", "ratio_to_the_frozen_removal_energy": 1.22}, "the_kicked_atoms": {"about": "In r²SCAN, before the kick. Bonds are judged by distance, up to 1.25 times the covalent radii's sum, but none is counted between a compound's cations, and only one for an H on a non-metal. Bader's charges scatter by about 0.1 e between like atoms, and divide a bond between the host's own atoms unreliably.", "kicked_mass_Da": 91.6, "depth_of_the_Ge_under_the_highest_atom_Å": 1.68, "bonds_to_the_rest_Å": {"Ge–Ge": [2.46, 2.46, 2.52]}, "bonds_within_the_group_Å": {"Ge–F": [1.77]}, "Bader_charges_e": {"the_kicked_Ge": 0.63, "the_whole_group": -0.05, "mean_of_the_atoms_that_hold_it": {"Ge": 0.15}}, "the_slab's_gap_on_these_k_points_eV": 0.58}, "frozen_removal_energy": {"about": "The energy to take the kicked atoms far away with every atom frozen, theirs and the slab's, as single points on the r²SCAN structure. The slab and the free atoms are each neutral, and each the lowest that a few starting spins led to. The other methods start from r²SCAN's electronic states, and only rVV10 has long-range dispersion. Nothing relaxes, so it's more than a desorption energy.", "eV": {"r²SCAN": 4.57, "r²SCAN+rVV10": 4.74, "PBEsol": 4.42, "RPBE": 3.52, "HSE06": 4.7}, "the_methods": "agree that it costs energy", "spread_eV": 1.21, "spread_%_of_r²SCAN's": 26.5, "moments_in_r²SCAN_μB": {"free GeF": 1, "the slab that is left": 0.01}, "note": "A level of the slab's is partly filled, by the smearing or at only some k-points, so its moment isn't an isolated vacancy's."}, "trials_in_r²SCAN": [{"kick_eV": 5.415, "outcome": "the Ge turned back", "after_fs": 354, "steps_calculated": 121, "highest_rise_of_the_group's_centre_Å": 3.79, "gained_by_changes_of_spin_state_eV": 0.03, "drift_of_the_total_energy_%_of_the_kick": 1.3}, {"kick_eV": 5.713, "outcome": "GeF leaves", "after_fs": 242, "steps_calculated": 85, "highest_rise_of_the_group's_centre_Å": 4.17, "kinetic_energy_along_the_normal_eV": 0.37, "binding_that_remains_eV": 0.21, "spare_eV": 0.09, "gained_by_changes_of_spin_state_eV": 0.03, "drift_of_the_total_energy_%_of_the_kick": 1.3}, {"kick_eV": 6.692, "outcome": "GeF leaves", "after_fs": 162, "steps_calculated": 61, "highest_rise_of_the_group's_centre_Å": 4.03, "kinetic_energy_along_the_normal_eV": 1.64, "binding_that_remains_eV": 0.18, "spare_eV": 1.39, "gained_by_changes_of_spin_state_eV": 0.01, "drift_of_the_total_energy_%_of_the_kick": 1.1}], "the_slowest_flight_that_left": {"about": "In r²SCAN, after the kick of 5.713 eV. The rise, the kinetic energy and the pull are along the normal, for the centre of mass of the kicked atoms with any ligands that hung on them, less any that have broken away. Their moment is that within the PAW spheres, which hold only part of it.", "columns": ["fs", "rise_Å", "kinetic_energy_eV", "the_cell's_potential_energy_eV", "pull_back_eV_per_Å", "moment_μB"], "rows": [[15.78, 0.53, 4.95, 0.77, 2.62, 0.0], [33.19, 1.05, 3.38, 2.19, 3.16, 0.0], [52.72, 1.52, 2.44, 2.93, 1.34, 0.17], [75.6, 2.01, 1.87, 3.33, 1.06, 0.19], [105.02, 2.55, 1.35, 3.74, 0.97, 0.18], [134.44, 3.0, 0.93, 4.07, 0.84, 0.19], [176.94, 3.53, 0.58, 4.55, 0.51, 0.26], [225.97, 4.02, 0.4, 4.84, 0.24, 0.33]], "hardest_pull_eV_per_Å": 3.21, "at_a_rise_of_Å": 0.97, "as_GeF_comes_clear": {"angle_from_the_normal_deg": 31, "kinetic_energy_of_its_sideways_motion_eV": 0.14, "kinetic_energy_of_its_rotation_and_vibration_eV": 0.06, "kinetic_energy_of_the_slab_eV": 0.4, "largest_move_of_an_atom_of_the_slab_Å": 1.8}}, "tests_of_the_method": {"The frozen removal energy in r²SCAN on a Γ-centred 3×3 mesh": {"eV": 4.64, "difference_eV": 0.08, "difference_%": 1.7}}, "structure": {"about": "In Å, with atoms counted from 0.", "cell": [[11.313, 0.0, 0.0], [0.0, 11.313, 0.0], [0.0, 0.0, 24.8]], "symbols": ["Ge", "Ge", "Ge", "Ge", "Ge", "Ge", "Ge", "Ge", "Ge", "Ge", "Ge", "Ge", "Ge", "Ge", "Ge", "Ge", "H", "H", "H", "H", "H", "H", "H", "H", "H", "H", "H", "H", "H", "H", "H", "H", "Ge", "Ge", "Ge", "Ge", "Ge", "Ge", "Ge", "Ge", "Ge", "Ge", "Ge", "Ge", "Ge", "Ge", "Ge", "Ge", "Ge", "Ge", "Ge", "Ge", "Ge", "Ge", "Ge", "Ge", "Ge", "Ge", "Ge", "Ge", "Ge", "Ge", "Ge", "Ge", "Ge", "Ge", "Ge", "Ge", "Ge", "Ge", "Ge", "Ge", "F", "F"], "positions": [[8.485, 5.657, 2.938], [0.0, 8.485, 2.938], [8.485, 0.0, 2.938], [0.0, 2.828, 2.938], [2.828, 5.657, 2.938], [5.657, 8.485, 2.938], [2.828, 0.0, 2.938], [5.657, 2.828, 2.938], [9.899, 4.243, 4.352], [1.414, 7.071, 4.352], [9.899, 9.899, 4.352], [1.414, 1.414, 4.352], [4.243, 4.243, 4.352], [7.071, 7.071, 4.352], [4.243, 9.899, 4.352], [7.071, 1.414, 4.352], [7.63, 4.815, 2.007], [9.34, 6.498, 2.007], [0.842, 9.34, 2.007], [10.472, 7.63, 2.007], [7.648, 10.459, 2.0], [9.322, 0.855, 2.0], [10.459, 1.992, 2.0], [0.855, 3.665, 2.0], [1.992, 4.802, 2.0], [3.665, 6.511, 2.0], [4.802, 7.648, 2.0], [6.511, 9.322, 2.0], [1.974, 10.472, 2.007], [3.683, 0.842, 2.007], [4.815, 1.974, 2.007], [6.498, 3.683, 2.007], [0.009, 5.648, 5.772], [2.865, 8.452, 5.764], [11.302, 0.011, 5.763], [2.795, 2.862, 5.77], [5.646, 5.668, 5.763], [8.444, 8.526, 5.772], [5.672, 11.298, 5.77], [8.518, 2.791, 5.764], [1.401, 4.255, 7.274], [4.268, 7.064, 7.263], [1.433, 9.89, 7.098], [4.23, 1.426, 7.102], [7.08, 4.224, 7.099], [9.878, 7.093, 7.109], [7.056, 9.914, 7.289], [9.906, 1.389, 7.263], [2.82, 5.684, 8.719], [5.647, 8.48, 8.753], [2.855, -0.028, 8.489], [5.685, 2.801, 8.49], [8.483, 5.646, 8.499], [11.325, 8.487, 8.5], [8.49, 0.01, 8.754], [-0.027, 2.837, 8.719], [4.301, 4.199, 10.035], [7.234, 7.112, 10.097], [4.084, 9.869, 10.091], [7.1, 1.572, 10.093], [9.746, 4.209, 10.102], [1.449, 7.224, 10.103], [9.859, 9.736, 10.097], [1.458, 1.356, 10.035], [6.445, 4.958, 10.919], [8.928, 8.042, 11.72], [5.204, 0.451, 11.196], [8.088, 3.22, 11.746], [10.62, 6.351, 10.881], [2.437, 8.883, 11.746], [0.699, 10.525, 10.919], [3.419, 2.238, 11.229], [5.547, 0.101, 12.905], [2.966, 2.689, 12.886]], "held_atoms": [0, 1, 2, 3, 4, 5, 6, 7, 8, 9, 10, 11, 12, 13, 14, 15, 16, 17, 18, 19, 20, 21, 22, 23, 24, 25, 26, 27, 28, 29, 30, 31], "kicked_atoms": [71, 73], "direction_of_the_kick": [0, 0, 1], "moves_of_over_0.2_Å_by_the_end_of_the_trial_at_5.713_eV": {"Ge 50": [0.01, 0.13, 0.28], "Ge 51": [-0.13, -0.01, 0.28], "Ge 56": [-0.39, -0.31, 0.38], "Ge 58": [0.13, 0.18, 0.23], "Ge 59": [-0.18, -0.13, 0.23], "Ge 63": [0.31, 0.39, 0.38], "Ge 64": [-0.27, -0.1, -0.04], "Ge 66": [0.27, -0.27, 0.83], "Ge 70": [0.1, 0.27, -0.04], "Ge 71": [0.03, -0.03, 4.29], "F 72": [1.2, -1.19, -0.65], "F 73": [1.45, -1.46, 3.71]}}, "run_times": ["r²SCAN relaxation in VASP (74 atoms): 760 s on 32 vCPUs (AMD EPYC).", "single point in VASP (r²SCAN), 6 runs (72 to 74 atoms): 110 to 928 s each on 32 vCPUs (AMD EPYC, Intel Xeon).", "single points of a free atom or molecule in VASP, in several spin states (r²SCAN), 3 runs (2 atoms): 59 to 80 s each on 16 vCPUs (AMD EPYC, Intel Xeon).", "a leg of a r²SCAN trajectory in VASP, 7 runs (74 atoms): 1,760 to 4,906 s each on 32 vCPUs (AMD EPYC, Intel Xeon).", "single points in VASP (r²SCAN, r²SCAN+rVV10, PBEsol, RPBE), 2 runs (72 to 74 atoms): 141 to 256 s each on 32 vCPUs (AMD EPYC, Intel Xeon).", "single points of a free atom or molecule in VASP, in several spin states (r²SCAN, r²SCAN+rVV10, PBEsol, RPBE) (2 atoms): 90 s on 16 vCPUs (AMD EPYC).", "r²SCAN single point in VASP, with Bader's charges by critic2 (74 atoms): 158 s on 32 vCPUs (AMD EPYC).", "single points in VASP (r²SCAN, HSE06), 2 runs (72 to 74 atoms): 1,167 to 1,187 s each on 32 vCPUs (AMD EPYC).", "single points of a free atom or molecule in VASP, in several spin states (r²SCAN, HSE06) (2 atoms): 96 s on 16 vCPUs (AMD EPYC)."]}